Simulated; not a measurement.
{"formula": "CaWO4", "space_group": "Cmc2_1", "property": "lattice thermal conductivity", "of": {"temperature_K": 300}, "method": {"name": "harmonic phonons by finite displacements in r²SCAN", "program": "Our DFT code for the forces and phonopy 4.13 for the interpolation, with our own scripts for the force constants and sums", "known_error": "In our tests of r²SCAN, 11 of 136 crystals with a measured structure had an imaginary mode, and in 7 crystals whose lowest mode was at 20i to 73i cm⁻¹, VASP's lay within 9 cm⁻¹ of it."}, "notes": ["The values leave out spin–orbit coupling.", "The remaining notes are on the crystal's structure and ground state.", "The gap in r²SCAN is typically 20 to 30% too narrow, by our tests."], "caution": "Some of these results are doubtful; see the notes after them.", "structure": {"cell": {"a": 3.822, "b": 14.762, "c": 5.465}, "sites": [["Ca", "4a", 0, 0.1806, 0], ["W", "4a", 0, 0.4105, 0.0505], ["O", "4a", 0, 0.0865, 0.5879], ["O", "4a", 0, 0.3059, 0.2566], ["O", "4a", 0, 0.3418, 0.7792], ["O", "4a", 0, 0.4785, 0.389]], "relaxed_in": "r²SCAN", "starting_structure": "a calculated one from the Alexandria database"}, "values": {"conductivity_W_per_m_K": null}, "ground_state": {"method": "r²SCAN", "program": "our DFT code", "energy_above_hull_meV_per_atom": 102, "magnetic_order": "none"}, "notes_on_the_results": {"notes": ["No conductivity was calculated, since the Boltzmann equation needs every phonon to be real.", "There are imaginary modes at 5 of the 6 wavevectors that were calculated. The lowest calculated mode is 151i cm⁻¹ at Γ. It has 61% of its kinetic energy on O and 33% on W, and moves the atoms mostly along a. O moves furthest. So the crystal would distort at 0 K, unless zero-point motion prevents it. Heat can make such a structure stable, which harmonic phonons can't show.", "The remaining notes are on the crystal's structure and ground state.", "The crystal lies 102 meV per atom above another structure of this formula, a measured one (COD 9009627) in space group I4_1/a."]}, "run_times": {"this_property": ["Our DFT code, r²SCAN single point, 25 runs (12 atoms, 128 k-points): 14 to 23 s each on 4 vCPUs (AMD EPYC), summing to 7.1 min.", "Our DFT code, r²SCAN single point, 72 runs (24 atoms, 64 k-points): 8 to 18 s each on 16 vCPUs, summing to 14 min.", "Our DFT code, r²SCAN DFPT permittivity and Born charges with their ground state (12 atoms, 60 k-points, 200-point k-mesh for the density and further k-points of its own for the field's response): 20 s on 16 vCPUs (AMD EPYC).", "phonopy, phonon spectrum and thermal properties from given force constants (12 atoms): 4 s on 4 vCPUs (AMD EPYC).", "phonopy, phonon density of states from given force constants (12 atoms): 3 s on 4 vCPUs (AMD EPYC).", "Together these used 4.4 vCPU-hours."]}}